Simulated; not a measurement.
{"formula": "Pb2LaUS6", "space_group": "R3", "property": "magnetic ground state among collinear orders", "method": {"name": "r²SCAN+rVV10", "program": "dft", "known_error": "On compounds of Ce, Yb and the actinides in our tests, it told rightly whether a magnet has a net moment or is an antiferromagnet in 29 of 41, and gave moments to 30 of 43 that have no magnetic order. Its competing phases and elements may have used any of our builds. Put on one zero, their energies agreed within 0.13 meV per atom in nine of ten, but about one magnetic run in fifty ended in another state."}, "notes": ["The moments are spins alone, and a site's is that within a sphere whose radius is about 0.4 of its atom's shortest bond.", "A label such as S1 counts that element's sites, in the structure's order.", "The values with spin–orbit coupling rest on a further run, with no atom moved and the spins started along c. All the others leave it out. A small change in an actinide's spin doesn't show that the coupling matters little.", "A partly filled 5f shell has several states in r²SCAN, and a calculation can end in one that is up to 0.1 eV per atom above the lowest, with another gap and another ranking of the magnetic orders.", "The moments on uranium are the spins alone, without the orbital moment, which opposes the spin and is usually as large or larger. The real moments on uranium, and their order, may be quite different, or they may vanish.", "r²SCAN puts the filled 5f levels of uranium too high and the empty ones too low, so the real gap may be much wider than r²SCAN's.", "With spin–orbit coupling a gap in r²SCAN+rVV10 is usually too narrow, so it needn't be nearer the real one than the gap without."], "caution": "Some of these results are doubtful; see the notes after them.", "structure": {"cell": {"a": 7.262, "c": 18.337}, "sites": [["Pb", "3a", 0, 0, 0], ["Pb", "3a", 0, 0, 0.4938], ["La", "3a", 0, 0, 0.208], ["U", "3a", 0, 0, 0.7013], ["S", "9b", 0.0003, 0.3885, 0.4411], ["S", "9b", 0.0618, 0.6871, 0.2777]], "relaxed_in": "r²SCAN+rVV10", "starting_structure": "a calculated one from the Alexandria database"}, "values": {"magnetic_order": "antiferromagnetic", "kind_of_order_is_decided_in_this_method": true, "net_moment_μB_per_formula_unit": 0.0, "site_moments_μB": {"U": [1.2, -1.2], "S1": [0.04, -0.04], "S2": [0.04, -0.04]}, "with_spin_orbit": {"sizes_of_spin_moments_μB": {"U": 1.08}}, "without_it_on_the_same_k_points": {"sizes_of_spin_moments_μB": {"U": 1.2}}, "list_of_orders": [{"order": "the ground state's order (spins opposed in 2/3 of the U–U pairs at 7.26 Å and 1/3 at 7.41 Å)", "energy_meV_per_magnetic_atom": -0.7}, {"order": "spins opposed in none of the U–U pairs at 7.26 Å and all at 7.41 Å", "energy_meV_per_magnetic_atom": -0.4}, {"order": "spins opposed in 2/3 of the U–U pairs at 7.26 Å and 2/3 at 7.41 Å", "energy_meV_per_magnetic_atom": -0.1}, {"order": "parallel spins", "energy_meV_per_magnetic_atom": 0}]}, "ground_state": {"method": "r²SCAN+rVV10", "program": "dft", "energy_above_hull_meV_per_atom": 86}, "notes_on_the_results": {"notes": ["By their coarse meshes of k-points, the list's energies can be several meV off.", "Spins are opposed in 2/3 of the U–U pairs at 7.26 Å and in 1/3 at 7.41 Å. The spins form alternating (101) layers, 5.9 Å apart. With its spins parallel, the net moment is 1.00 μB per formula unit, which counts the spin outside the spheres too. The spins lie 7.3 Å or more apart and hardly couple, so they would be paramagnetic at all but the lowest temperatures.", "This is the lowest state found from five collinear starts. The list's distances and energies, per U, are from rougher runs with fewer k-points, on the structure relaxed from parallel spins. With the full k-points, and relaxed only where that promised a gain, this state lies 0.7 meV per U below parallel spins. Relaxing this order promised next to no gain, so its structure is the one to which the parallel start relaxed. The list leaves out the state without moments, which lies at +659."]}}